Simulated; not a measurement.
{"formula": "BaCuAuGe2", "space_group": "I-4m2", "property": "electric field gradients and quadrupole couplings", "method": {"name": "r²SCAN", "program": "dft", "known_error": "These runs use's own PAW data, which differ from the ground state's."}, "notes": ["The gradients are for atoms at rest. Vzz is the tensor's principal value of largest size. A coupling is the size of eQVzz/h, for the isotope's tabulated quadrupole moment Q (Stone, IAEA, INDC(NDS)-0833, 2021).", "Spin–orbit coupling is left out, which can move the gradients at and beside Au. In our tests it moved some heavy elements' by next to nothing, and Bi's in Bi₂Se₃ by over half."], "caution": "Some of these results are doubtful; see the notes after them.", "values": {"sites": {"Ba": {"Vzz_1e21_V_per_m2": 0.05, "asymmetry": 0.0, "isotope": "137Ba", "quadrupole_coupling_size_MHz": 0.281, "highest_NQR_line_MHz": 0.141}, "Cu": {"Vzz_1e21_V_per_m2": -0.1, "asymmetry": 0.0, "isotope": "63Cu", "quadrupole_coupling_size_MHz": 0.548, "highest_NQR_line_MHz": 0.274}, "Au": {"Vzz_1e21_V_per_m2": 1.35, "asymmetry": 0.0, "Vzz_axis": "along c", "isotope": "197Au", "quadrupole_coupling_size_MHz": 17.9, "highest_NQR_line_MHz": 8.95}, "Ge": {"Vzz_1e21_V_per_m2": 7.3, "asymmetry": 0.58, "isotope": "73Ge", "quadrupole_coupling_size_MHz": 34.6, "highest_NQR_line_MHz": 5.61}}}, "structure": {"cell": {"a": 4.518, "c": 10.531}, "sites": [["Ba", "2a", 0, 0, 0], ["Cu", "2c", 0, 0.5, 0.25], ["Au", "2d", 0, 0.5, 0.75], ["Ge", "4e", 0, 0, 0.3726]], "relaxed_in": "r²SCAN", "starting_structure": "a calculated one from the Alexandria database"}, "ground_state": {"method": "r²SCAN", "program": "dft", "energy_above_hull_meV_per_atom": 52, "magnetic_order": "none"}, "notes_on_the_results": {"notes": ["By Löwdin's projections in the DFT code, Au's d orbitals hold 9.59 electrons, and dxy + dx²−y² − (dxz + dyz)/2 − dz² is +0.01, with z along the axis of Vzz. These counts move charge from anions to cations, so they compare only between sites with like neighbours, and to about 0.03 electron. A positive imbalance makes Vzz more positive, but uneven p orbitals, which aren't counted, often outweigh it.", "The gradient at Au is less sure than the known error says. Those of linear gold(I) were 11 to 38% too small, and those of square-planar gold(III) up to 1.9 mm/s off, most of all where the measured one is near zero.", "At Ba, Cu and Ge, a coarser mesh of k-points may change the gradient by up to a quarter, or by 0.04 × 10²¹ V/m² where it is small."]}, "run_times": {"this_property": ["r²SCAN single point with electric field gradients (5 atoms, 3,888 k-points): 43 s on 4 vCPUs (Intel Xeon).", "r²SCAN single point with electric field gradients on a coarser k-mesh as a check (5 atoms, 1,728 k-points): 15 s on 4 vCPUs (Intel Xeon).", "r²SCAN single point (5 atoms, 864 k-points): 25 s on 4 vCPUs (AMD EPYC).", "Together these used 5.5 vCPU-minutes."]}}